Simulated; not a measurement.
{"formula": "BaMnMoO6", "space_group": "P312", "property": "piezoelectric response", "method": {"name": "r²SCAN+U (U = 1.7 eV on Mn and 2.7 eV on Mo), from the Berry phases and stresses of strained cells, the Born charges and the vibrations at Γ, at 0 K, with those charges from Berry phases, and with the electronic permittivity in HSE06, in its magnetic order", "program": "dft", "known_error": "In our tests of r²SCAN on three crystals like wurtzite, d₃₃ was 2 to 20% from the measured one, and a soft crystal's coefficients, or those whose electrons' and atoms' parts largely cancel, can be much further off; none of those tests was on a magnet."}, "notes": ["Perturbation theory here doesn't take r²SCAN with spin, so the electronic permittivity, on which k² and g rest in part, is HSE06's. In our tests HSE06's electronic permittivity was 5% below the measured one in MnO, and 7 to 25% below PBEsol+U's in four oxides.", "The coefficients are the independent ones of one domain, in Voigt's notation, with x along a and y in the plane of a and b. e is for a held strain, and d for a free crystal. Both change sign in the inverted crystal.", "The remaining notes are on the crystal's structure and ground state.", "In our tests on oxides, the gap in r²SCAN with a U missed measured ones by 0.5 eV on average, and was about as often too wide as too narrow.", "r²SCAN+U can choose the wrong magnetic order, or give one to a crystal that really has none."], "caution": "Some of these results are doubtful; see the notes after them.", "values": {"largest_longitudinal_e_C_per_m2": 0.08, "largest_longitudinal_d_pC_per_N": 2.2, "largest_shear_d_pC_per_N": 8.9, "size_of_hydrostatic_d_pC_per_N": 0.0, "largest_longitudinal_g_mV_m_per_N": 11.8, "largest_thickness_coupling_k2_percent": 0.0, "largest_shear_thickness_coupling_k2_percent": 0.1, "largest_clamped_film_e31f_C_per_m2": 0.29, "largest_harvesting_figure_GPa": 0.47, "e_C_per_m2": {"e14": 0.21, "e22": -0.08}, "d_pC_per_N": {"d14": 8.4, "d22": -2.2}, "elastic_constants_GPa": {"C11": 211, "C12": 101, "C13": 57.5, "C33": 115, "C44": 33.9, "C15": 18.4}}, "structure": {"cell": {"a": 5.116, "c": 5.709}, "sites": [["Ba", "1a", 0, 0, 0], ["Mn", "1d", "1/3", "2/3", 0.5], ["Mo", "1f", "2/3", "1/3", 0.5], ["O", "6l", 0.002, 0.3957, 0.311]], "relaxed_in": "r²SCAN+U (U = 1.7 eV on Mn and 2.7 eV on Mo)", "starting_structure": "a calculated one from the Alexandria database"}, "ground_state": {"method": "r²SCAN+U", "program": "dft", "energy_above_hull_meV_per_atom": 80, "magnetic_order": "ferromagnetic", "kind_of_order_is_decided_in_this_method": false}, "notes_on_the_results": {"notes": ["The longitudinal e is largest in size along the lattice's [1 −1 0], at −0.08 C/m². Of that, +0.23 comes from the electrons with the atoms held, and −0.31 from the atoms' shifts, to which the vibration at 442 cm⁻¹ (76% O and 19% Mn, by kinetic energy) gives −0.24.", "A plate's most nearly longitudinal thickness vibration has a coupling k² of under 0.1%, however the plate is cut. A shear thickness vibration's k² is up to 0.1%, with the normal along (x, y, z) = (0.94, 0.00, 0.33). Its motion is along (x, y, z) = (0.00, 1.00, 0.00), with an e of 0.14 C/m² in size and a stiffness at zero field of 41.1 GPa.", "In a film that its substrate holds in the plane, the transverse coefficient e₃₁,f, which is the charge on its faces for a stretch in the plane, is up to 0.29 C/m² in size, with the film's normal along the lattice's [1 −1 0]. With that normal, e₃₁,f is +0.29 C/m² for a stretch along (x, y, z) = (0.39, 0.68, 0.62), against −0.15 for one across that. Of the +0.29, −0.37 comes from the electrons with the atoms held, and +0.66 from the atoms' shifts, to which the vibration at 442 cm⁻¹ (76% O and 19% Mn, by kinetic energy) gives +0.50. The harvesting figure e₃₁,f²/ε is up to 0.47 GPa, with the normal along the lattice's [1 −1 0].", "In size, the largest longitudinal d is 2.2 pC/N, along the lattice's [1 −1 0]. The largest voltage coefficient g of a plate with electrodes on its faces, which is d over the free crystal's permittivity, both along its normal, is 11.8 mV m/N, along the lattice's [1 −1 0]. The largest shear coefficient of any cut is 8.9 pC/N in size, with the field along (x, y, z) = (−0.97, 0.00, 0.23), and the shear in the plane normal to the field. The crystal isn't polar, so an equal pressure on all sides gives no polarisation.", "The electrons' and the atoms' parts largely cancel, so e and the figures that follow from it are rough.", "The lowest vibration at Γ, at 20 cm⁻¹, is too near zero to tell whether the crystal would distort.", "For comparison, the crystal was relaxed again and calculated wholly in PBEsol, with a U of 3.9 eV on Mn and 4.38 eV on Mo. Its volume there is 1.3% smaller. Its gap on the k-mesh is then 2.02 eV. That gives a largest longitudinal e of 0.08 C/m² and d of 2.3 pC/N. That relaxation, and any run in PBEsol with phonons or Berry phases, count in this record's times, but not in its values.", "The remaining notes are on the crystal's structure and ground state.", "The magnetic order is undecided, since the lowest states are too close to rank with confidence.", "The gap depends on the order: in r²SCAN+U and on the same k-points, another state, with opposed spins and no net moment, has a gap that is 0.08 eV wider."]}, "run_times": {"this_property": ["r²SCAN+U finite-difference Γ-point phonons with their ground state (9 atoms, 150 k-points, spin-polarised): 65 s on 16 vCPUs (Intel Xeon).", "r²SCAN+U single point with Berry-phase polarisation, 6 runs (9 atoms, spin-polarised): from 12 s to 18 s (both of those: 5×5×5 k-mesh) on 4 vCPUs (Intel Xeon), summing to 1.7 min.", "r²SCAN+U single point with Berry-phase polarisation, 9 runs (9 atoms, 180 k-points, spin-polarised): 8 to 20 s each on 16 vCPUs, summing to 1.7 min.", "HSE06 single point (9 atoms, 48 k-points, spin-polarised): 19 s on 16 vCPUs (Intel Xeon).", "HSE06 DFPT permittivity and Born charges with their ground state (9 atoms, 48 k-points, further k-points of its own for the field's response, spin-polarised): 1.7 min on 16 vCPUs (Intel Xeon).", "PBEsol+U single point, 2 runs (9 atoms, spin-polarised): 10 s (81 k-points) and 21 s (448 k-points) on 4 vCPUs (AMD EPYC).", "PBEsol+U relaxation (9 atoms, 81 k-points, spin-polarised, 6 steps): 16 s on 4 vCPUs (AMD EPYC).", "PBEsol+U single point with band energies, 3 runs (9 atoms, 448 k-points, spin-polarised): from 26 s (bands at 25 k-points) to 35 s (bands at 66 k-points) on 4 vCPUs (AMD EPYC), summing to 92 s.", "PBEsol+U DFPT Γ-point phonons, permittivity and Born charges with their ground state (9 atoms, 150 k-points, further k-points of its own for the field's response, spin-polarised): 32 s on 16 vCPUs (AMD EPYC).", "PBEsol+U DFPT Γ-point phonons with their ground state (9 atoms, 648 k-points, spin-polarised): 60 s on 16 vCPUs (AMD EPYC).", "PBEsol+U single point with Berry-phase polarisation, 5 runs (9 atoms, 5×5×5 k-mesh, spin-polarised): 9 to 14 s each on 4 vCPUs (Intel Xeon), summing to 60 s.", "Together these used 2.0 vCPU-hours."]}}